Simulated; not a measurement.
{"formula": "C23H38N2O", "space_group": "C2", "property": "refractive index and optical absorption", "method": {"name": "r²SCAN+rVV10 by independent particles, moved to HSE06's gap, without excitons, local fields, phonons or spin–orbit coupling", "program": "dft", "known_error": "In our tests on three crystals of molecules or rare-gas atoms the refractive index was 6 to 9% too high, partly because their relaxed cells are denser than the measured ones."}, "notes": ["The onsets rest on HSE06's gap, which is too narrow in such crystals, and leave out excitons, which lower a real edge and so take back much of that error, or reverse it. In our two tests, that gap lay 0.3 and 0.4 eV above the measured edge of absorption.", "The remaining notes are on the crystal's structure and ground state.", "In a crystal of molecules, the gap in r²SCAN+rVV10 was typically 35 to 45% narrower than by G₀W₀ in our tests."], "values": {"refractive_index_at_long_wavelengths": 1.61, "electronic_permittivity": 2.6, "refractive_index_at_589_nm": 1.63, "refractive_index_at_589_nm_by_polarisation": {"nearly perpendicular to the bc plane": 1.6, "along b": 1.64, "at 8° from c": 1.64}, "birefringence_at_long_wavelengths": 0.042, "birefringence_at_589_nm": 0.045, "abbe_number": 63, "onset_of_direct_absorption_at_1_per_μm_eV": 6.15, "onset_above_band_gap_eV": 0.49, "onset_of_direct_absorption_at_10_per_μm_eV": 6.65, "direct_absorption_at_589_nm_per_μm": 0, "efficiency_of_an_ideal_solar_cell_0.5_μm_thick_by_direct_absorption_percent": 0.0}, "structure": {"cell": {"a": 13.383, "b": 6.297, "c": 13.755, "beta": 120.89}, "sites": [["C", "2a", 0, 0, 0], ["C", "4c", 0.0035, 0.3492, 0.9462], ["C", "4c", 0.0159, 0.0343, 0.1841], ["C", "4c", 0.0352, 0.9815, 0.6793], ["C", "4c", 0.0514, 0.3398, 0.7404], ["C", "4c", 0.0551, 0.3136, 0.3812], ["C", "4c", 0.077, 0.1109, 0.789], ["C", "4c", 0.0875, 0.0792, 0.3842], ["C", "4c", 0.133, 0.0376, 0.302], ["C", "4c", 0.1896, 0.8186, 0.3236], ["C", "4c", 0.1998, 0.069, 0.8851], ["C", "4c", 0.2208, 0.2009, 0.3095], ["H", "4c", 0.0043, 0.8675, 0.8408], ["H", "4c", 0.0376, 0.8102, 0.6935], ["H", "4c", 0.0299, 0.342, 0.4441], ["H", "4c", 0.0348, 0.4514, 0.791], ["H", "4c", 0.0609, 0.456, 0.1172], ["H", "4c", 0.0852, 0.0166, 0.6385], ["H", "4c", 0.0896, 0.4009, 0.9649], ["H", "4c", 0.1265, 0.422, 0.401], ["H", "4c", 0.127, 0.3995, 0.7384], ["H", "4c", 0.1343, 0.6978, 0.3292], ["H", "4c", 0.1466, 0.0183, 0.4695], ["H", "4c", 0.1873, 0.3628, 0.2921], ["H", "4c", 0.2024, 0.7747, 0.2539], ["H", "4c", 0.2129, 0.8982, 0.9014], ["H", "4c", 0.2168, 0.1451, 0.9636], ["H", "4c", 0.201, 0.6988, 0.6059], ["H", "4c", 0.2473, 0.1631, 0.2484], ["H", "4c", 0.2654, 0.127, 0.8669], ["H", "4c", 0.2741, 0.8156, 0.4022], ["O", "2a", 0, 0.8048, 0], ["N", "4c", 0.0178, 0.1274, 0.0889]], "relaxed_in": "r²SCAN+rVV10", "starting_structure": "a measured one from the Crystallography Open Database"}, "ground_state": {"method": "r²SCAN+rVV10", "program": "dft", "energy_above_hull_meV_per_atom": 92, "magnetic_order": "none"}, "notes_on_the_results": {"notes": ["Every transition is moved up by 1.03 eV, which makes the least direct gap 5.71 eV, as in HSE06. The band gap in HSE06 is 5.66 eV, and without phonons nothing is absorbed between the two.", "The transition across r²SCAN+rVV10's least direct gap, at Γ, is forbidden or nearly so: its Kane energy 2|p|²/m is under 0.01 eV. The first transition at that point whose mean Kane energy is 1 eV or more lies 1.26 eV higher.", "Direct absorption that is under 1 per μm, but can still matter in a thick piece, begins at the least direct gap of 5.71 eV.", "Some polarisation reaches 1 per μm at 5.93 eV, and at 6.89 eV all of them do, a spread of 0.96 eV. The first polarisation lies along a and the last along b, 90° apart.", "Up to 13 eV, the mean ε₂, smoothed by 0.1 eV, has peaks of 0.86 at 7.0 eV and 0.64 at 7.8 eV.", "The remaining notes are on the crystal's structure and ground state.", "Its volume ends 5% smaller than in the measured structure from which it began. The calculation leaves out thermal and zero-point expansion."]}, "run_times": {"this_property": ["HSE06 single point with band energies (64 atoms, 15 k-points, bands at 5 k-points): 31 s on 16 vCPUs (AMD EPYC).", "r²SCAN+rVV10 single point with independent-particle optics (64 atoms, 50 k-points, 208 bands, k·p interpolation between the k-points): 56 s on 16 vCPUs (AMD EPYC).", "r²SCAN+rVV10 single point with independent-particle optics (64 atoms, 50 k-points, 1 k-point for the optics, 96 empty bands): 36 s on 16 vCPUs (AMD EPYC).", "Together these used 33 vCPU-minutes."]}}